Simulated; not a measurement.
{"formula": "Mg4NiZn", "space_group": "I4/mcm", "property": "plasma frequency and Fermi velocity", "method": {"name": "r²SCAN", "program": "The DFT code and BoltzTraP2 26.3.1", "known_error": "In our tests on 28 metals, its plasma frequencies missed the measured ones by 13% in the median and were mostly too high, most of all in the magnets Fe and FeSn, at 1.7 and 2.6 times the measured."}, "notes": ["BoltzTraP2 interpolated the bands from 1452 irreducible k-points. The sums over the Fermi surface are at 300 K, without spin–orbit coupling. The plasma frequency is Drude's, unscreened. All electrons are taken to have one mean free path λ, which isn't calculated. Correlations that make electrons heavier are left out."], "structure": {"cell": {"a": 6.376, "c": 10.865}, "sites": [["Mg", "16l", 0.1727, 0.6727, 0.1371], ["Ni", "4a", 0, 0, 0.25], ["Zn", "4c", 0, 0, 0]], "relaxed_in": "r²SCAN", "starting_structure": "a calculated one from the Alexandria database"}, "values": {"plasma_frequency_eV": 6.09, "rms_fermi_velocity_1e5_m_per_s": 8.56, "resistivity_times_mean_free_path_1e-16_ohm_m2": 12.0, "lowest_plasma_frequency_eV": 5.38, "highest_plasma_frequency_eV": 6.41, "resistivity_times_mean_free_path_along_best_axis_1e-16_ohm_m2": 11.1, "resistivity_times_mean_free_path_along_worst_axis_1e-16_ohm_m2": 14.5}, "ground_state": {"method": "r²SCAN", "program": "dft", "energy_above_hull_meV_per_atom": 69, "magnetic_order": "none"}, "notes_on_the_results": {"notes": ["The plasma frequency is 6.41 eV in the ab plane and 5.38 along c, with a root mean square of 6.09. On their own k-mesh, these sums have 0.36 states per eV and atom at the Fermi level.", "The resistivity times λ is 11.1 × 10⁻¹⁶ Ω m² in the ab plane and 14.5 along c, with a harmonic mean of 12.0."]}, "run_times": {"this_property": ["r²SCAN single point with band energies (12 atoms, 200 k-points, bands at 39 k-points): 16 s on 4 vCPUs (AMD EPYC).", "r²SCAN single point with band energies, 8 runs (12 atoms, 200 k-points): from 9 s (bands at 100 k-points) to 42 s (bands at 1,452 k-points) on 16 vCPUs (AMD EPYC), summing to 2.7 min.", "BoltzTraP2, band interpolation and Boltzmann transport, 5 runs (12 atoms, 7 bands): from 8 s (39 irreducible k-points) to 25 s (1,452 irreducible k-points) on 4 vCPUs (AMD EPYC), summing to 63 s.", "Together these used 48 vCPU-minutes."]}}